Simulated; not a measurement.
{"material": "amorphous Cu₇₁Zr₂₉", "nominal_atomic_percent": {"Cu": 71.0, "Zr": 29.0}, "how_its_cells_were_made": "The learned potential PET-MAD-S 1.6 cooled 6 melts of about 100 atoms (starting temperature 1700 to 2000 K) at 13 to 16 K/ps, with its pressure corrected to DFT's, to 45% of their starting temperature, and then to 300 K in a few ps. VASP, in r²SCAN at one k-point, without spin, then relaxed each glass's atoms and volume at 0 K. So fast a quench leaves more disorder than a real glass has, and the composition may really crystallise or unmix.", "cell": "Number 4 of 6. One cell's values scatter about the glass's.", "atoms_in_the_cell": {"Cu": 72, "Zr": 29}, "structure": {"method": "A learned potential's quench, relaxed in r²SCAN by VASP.", "cubic_cell_side_angstrom": 11.444, "positions_angstrom": {"Cu": [[2.8, 0.53, 4.7], [8.61, 10.93, 8.73], [8.82, 1.86, 5.33], [2.04, 4.29, 6.3], [8.68, 6.38, 6.42], [0.59, 8.57, 6.58], [4.59, 6.78, 4.62], [10.62, 11.04, 1.81], [1.13, 6.35, 1.75], [11.01, 1.04, 4.74], [6.9, 0.31, 5.33], [6.67, 5.64, 5.43], [4.78, 10.46, 5.01], [0.48, 7.31, 4.07], [8.29, 11.23, 1.42], [5.32, 5.72, 9.91], [3.84, 2.87, 7.59], [1.91, 5.51, 8.31], [9.01, 0.02, 3.65], [8.3, 4.02, 4.5], [7.96, 4.44, 1.96], [0.15, 3.81, 7.9], [8.47, 9.1, 3.17], [1.28, 2.71, 4.0], [9.83, 5.71, 8.7], [6.02, 3.74, 8.68], [2.73, 0.71, 9.01], [4.32, 8.52, 6.32], [6.75, 9.61, 9.56], [4.45, 0.69, 6.63], [3.81, 1.13, 11.34], [0.61, 1.93, 9.43], [2.38, 6.86, 5.94], [5.9, 0.69, 1.2], [9.97, 3.23, 9.47], [10.28, 5.27, 1.34], [6.57, 10.38, 7.27], [10.87, 2.97, 0.17], [5.91, 6.13, 0.8], [1.41, 9.47, 1.76], [0.13, 7.53, 8.89], [11.31, 9.89, 11.16], [9.85, 8.26, 5.37], [11.35, 4.9, 3.61], [5.02, 10.51, 10.96], [10.83, 3.4, 5.51], [1.04, 7.76, 11.2], [5.03, 1.22, 3.97], [2.71, 10.43, 7.0], [1.15, 3.87, 1.61], [0.71, 10.81, 5.82], [8.89, 9.46, 10.91], [4.52, 10.05, 8.51], [5.89, 7.89, 8.09], [7.77, 2.3, 9.64], [11.03, 9.77, 3.9], [7.18, 5.89, 8.22], [4.82, 8.09, 10.38], [7.28, 7.36, 10.33], [8.32, 2.31, 0.59], [7.27, 0.18, 10.77], [3.49, 4.89, 1.06], [9.88, 7.16, 10.72], [7.65, 1.29, 7.46], [4.97, 8.75, 3.33], [1.15, 0.17, 3.1], [3.58, 2.94, 5.05], [2.98, 6.28, 10.45], [8.27, 6.87, 1.19], [10.31, 1.48, 7.55], [6.55, 10.7, 3.21], [6.65, 7.07, 3.03]], "Zr": [[1.21, 0.93, 0.5], [6.63, 9.05, 1.0], [2.38, 9.13, 4.42], [7.28, 2.03, 3.02], [3.54, 7.6, 1.38], [1.51, 1.73, 6.76], [5.4, 1.18, 9.11], [2.97, 3.4, 10.09], [3.37, 2.43, 2.31], [11.31, 6.01, 6.4], [2.73, 8.0, 8.39], [2.51, 5.21, 3.81], [10.29, 2.61, 2.67], [9.87, 0.68, 10.61], [0.23, 10.45, 8.5], [6.94, 8.53, 5.39], [8.24, 4.84, 10.74], [5.49, 4.65, 3.18], [8.68, 3.81, 7.25], [4.49, 5.54, 7.14], [6.04, 2.94, 5.95], [9.34, 10.75, 6.16], [3.84, 10.78, 2.11], [8.95, 8.26, 8.26], [2.55, 9.92, 10.65], [10.54, 8.19, 1.69], [5.68, 3.32, 0.18], [0.41, 5.19, 10.54], [9.09, 6.33, 3.76]]}}, "density": {"method": "The volume that VASP's r²SCAN gave after the learned potential's quench.", "known_error": "Against 31 measured amorphous metals it was 3% high on average, and its root-mean-square error in a change was 9%.", "g_per_cm3": 8.0}, "resistivity": {"method": "Calculated by the Kubo–Greenwood formula, in r²SCAN without spin, by our plane-wave PAW DFT code, at 500 eV on a shifted 3×3×3 mesh. The formula's delta function is broadened to a half-width of 0.1 eV at 1/e of its height. The conductivity is averaged over the axes. The structure is VASP's relaxed one, with no thermal motion, so the temperature enters only by the Fermi function. Spin–orbit coupling, localisation beyond the cell, and a real sample's impurities, voids and surfaces are left out.", "known_error": "It narrowly missed our bar on 93 measured amorphous metals with under 40% of Mn, Fe and Co. It was about 10% low on average, and the root-mean-square error of the logarithm was 26% (32% among films), against 53% for one constant. By a split made afterwards, the 71 that are based on transition metals give 21% against 28%, with 83% of clearly different pairs in the right order, where our bar is 85%. All ten that measure over 300 µΩ cm came out at 0.4 to 0.7 of that. Only one of the 93 held nitrogen, and none was a boride or phosphide of an early transition metal.", "at_300_k_microohm_cm": 169.0, "at_other_broadenings_microohm_cm": {"0.05 eV": 180.0, "0.2 eV": 164.0, "0.4 eV": 156.0}, "notes_on_the_results": {"cautions": ["Among the checked alloys that were calculated at 100 to 200 µΩ cm, one constant did as well as this method (22%), so a small difference from another such alloy may not be real."]}}, "density_of_states": {"method": "Our sums over the same levels, in r²SCAN without spin, by our plane-wave PAW DFT code, each broadened by exp(−x²/s²) with s = 0.15 eV, and counting both spins.", "known_error": "It wasn't checked against measurements. A measured Sommerfeld coefficient is larger than the bare one, by the electrons' coupling to vibrations and spins.", "at_the_fermi_level_per_ev_and_atom": 0.6}, "run_times": ["r²SCAN ground state and Kubo–Greenwood sums in our DFT code (101 atoms): 303 s on 16 vCPUs (AMD EPYC)."]}